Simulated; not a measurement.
{"film": "amorphous In–Ga–Zn oxide (In:Ga:Zn = 2:3:1)", "defect": "one added H", "method": "Plane-wave PAW DFT in VASP 6.6.1, with the potentials In_d, Ga_d_GW, Zn, O and H, at 450 eV, in a periodic amorphous cell of about 72 metal atoms, made self-consistent at the one k-point (¼, ¼, ¼). Each run begins with a rough one in PBEsol, which in a charged cell gives a BRMIX warning, as it starts from neutral atoms. Every run is a single point at a structure that r²SCAN relaxed in our DFT code, in a cell that a learned potential had quenched. A defect's structure is a minimum from a search about one site. It needn't be the lowest there, nor its charge the stable one. The cell has one defect for about 100 O, and a uniform background cancels any charge. Its O are matched to the perfect film's by the least movement, which also names any vacant site, and a distance from the defect is from the nearest of that site and its H. r²SCAN and LAK are meta-GGAs, and HSE06 is a screened hybrid. A quadrupole coupling, as NMR sees it, is C_Q = eQV_zz/h, where V_zz is the largest principal value in size of the electric field gradient at the nucleus, with the atoms at rest and no spin. η is that tensor's asymmetry, from 0 to 1, and near 1 the sign of C_Q means little. Q is 2.85783 for ²H, −25.58 for ¹⁷O, 772 for ¹¹⁵In, 107 for ⁷¹Ga and 122 for ⁶⁷Zn, in mb (Pyykkö, Mol. Phys. 116, 1328, 2018), the last good to 8%. The cores are frozen, so their polarisation is left out. The atoms described are any H, any hydroxyl's O, the nearest metal to any H on metal and, where electrons are trapped, the nearby metal or pair of metals whose spheres gain most s electrons in r²SCAN. Beside an H, those must also match the metals that hold the electrons in our DFT code. If that leaves no O or no metal, the most changed one is added, which is that within 4 Å whose 1s level the defect moves most, up or down. In, Ga and Zn count as bonded to O within 2.65, 2.35 and 2.5 Å, and to H within 2.45, 2.2 and 2.25, and H to O within 1.3.", "film's_making": "The film is modelled by 8 cubic, periodic and stoichiometric cells of 174 atoms, with no surface and no hydrogen of their own. A learned potential cooled each from a melt, at 10 K/ps from 1,900 to 700 K, at no pressure. r²SCAN relaxed the cells to zero pressure, though a cube keeps a shear stress of about 1 GPa, and aged them: it put a vacancy (neutral, and +2) or a proton at each O, or a hydride beside each metal atom, relaxed, undid that and relaxed again, and kept any form that was over 0.04 eV lower with no O–O or metal–metal bond. A wider search can still find lower ones. A sputtered or ALD film isn't made so, and its structure may differ.", "known_errors": "Against PySCF's r²SCAN with all electrons in 11 small molecules, the gradients at In, Ga and Zn were on average 10 to 12% too small with the usual potentials, and 2 to 4% with semicore ones, which free the next s and p shells. With either they were about 4% too small at O, and 3% too large at H. In four cells of amorphous InGaZnO₄, semicore potentials raised In's by 10%, Ga's by 9% and Zn's by 4%. No value here is corrected for that. In five defects' cells with the usual potentials, a cutoff of 600 eV or four k-points moved an element's in r²SCAN by under 1% on average. No larger cell was tried, and no second code has repeated a film.", "lab_check": "Against seven measured couplings of Zn, Ga and O in crystalline oxides and hydroxides, r²SCAN's median miss was 20%, which misses our bar of 15%, LAK's 20% and HSE06's 18%. r²SCAN's were 20 to 26% too small at three Ga, 43% at the one Zn, and up to 17% too large at three O. With semicore potentials, which we tried afterwards, its median miss was 18%. We found none at In or H, or in a film.", "series": "Quadrupole couplings: added H atoms in amorphous In–Ga–Zn oxide (In:Ga:Zn = 2:3:1)", "cell": {"name": "cell 6, site 147", "atoms_with_no_defect": "In24 Ga36 Zn12 O102", "side_Å": 13.13, "film's_density_g/cm³": 5.81}, "charge": "−1", "hydrogen_is": "H on metal", "atoms_within_4_Å_of_the_defect_or_described_below,_by_their_numbers_in_this_cell,_xyz_in_Å": "H 174: 0.00 0.00 0.00; Ga 44: 1.21 1.07 0.29; In 12: -1.40 -0.79 1.02; O 135: -0.46 -2.56 0.14; O 93: -0.30 -0.71 -2.52; O 84: 0.38 2.04 1.64; O 147: 1.30 1.91 -1.38; O 151: 2.26 -0.84 -1.25; O 112: -2.34 1.14 1.07; O 162: 2.50 0.16 1.29; Ga 37: 0.01 -2.37 -1.66; O 90: -0.26 -0.43 3.00; In 2: 1.63 0.42 -2.87; O 126: -2.88 0.41 -1.64; Ga 56: -2.70 1.90 -0.59; Zn 62: 1.73 -0.79 2.81; O 154: -1.36 3.20 -0.24; Ga 32: -1.43 2.78 1.59; Ga 36: -1.76 0.29 -3.11; O 99: -3.23 -1.55 0.42; Ga 31: 3.65 -0.68 0.00; Ga 26: 0.09 1.43 3.51", "about_this_form": ["This form came from a search for H on metal, which usually isn't the lowest at this charge: in r²SCAN a hydroxyl beside a metal–metal bond is often lower.", "The film doesn't go back once this defect is undone, so its changes include a lasting rearrangement."], "nuclei": [{"nucleus": "²H of atom 174", "is": "an H on metal", "neighbours_(and_how_many_O_each_metal_has)": "Ga at 1.64 Å (3 O), In at 1.90 Å (4 O); nearest O at 2.61 and 2.64 Å", "C_Q_MHz": {"r²SCAN": 0.082, "LAK": 0.085, "HSE06": 0.084}, "η": {"r²SCAN": 0.2, "LAK": 0.2, "HSE06": 0.19}}, {"nucleus": "¹⁷O of atom 135", "is": "the most changed O within 4 Å", "neighbours_(and_how_many_O_each_metal_has)": "Ga at 1.87 Å (4 O), Zn at 2.03 Å (4 O), In at 2.19 Å (4 O)", "from_the_defect_Å": 2.61, "in_the_perfect_film": "Ga at 1.79 Å (4 O), In at 2.01 Å (5 O)", "moved_from_there_Å": 0.75, "in_the_perfect_film_in_r²SCAN": {"C_Q_MHz": -6.37, "η": 0.68}, "C_Q_MHz": {"r²SCAN": 6.02, "LAK": 5.63, "HSE06": 6.23}, "η": {"r²SCAN": 0.21, "LAK": 0.21, "HSE06": 0.23}}, {"nucleus": "⁷¹Ga of atom 44", "is": "the nearest metal to an H on metal", "neighbours": "O at 1.86, 1.87 and 1.87 Å; H at 1.64 Å; nearest metal Ga at 3.01 Å", "from_the_defect_Å": 1.64, "in_the_perfect_film": "O at 1.84, 1.89, 1.98, 2.01 and 2.06 Å; nearest metal Ga at 2.80 Å", "moved_from_there_Å": 0.49, "in_the_perfect_film_in_r²SCAN": {"C_Q_MHz": -17.6, "η": 0.49}, "C_Q_MHz": {"r²SCAN": -13.4, "LAK": -13.5, "HSE06": -14.3}, "η": {"r²SCAN": 0.51, "LAK": 0.52, "HSE06": 0.52}}], "other_atoms_within_4_Å": {"columns": "the atom (and its neighbours), its distance from the defect in Å, C_Q in MHz in the perfect film in r²SCAN, the same here in r²SCAN, LAK and HSE06, and η here in r²SCAN", "rows": ["In 12 (4 O and 1 H, was 5 O) 1.90 -412 328 319 346 0.12", "O 93 (InGa2) 2.64 6.32 -6.49 -6.25 -6.64 0.95", "O 84 (Ga3Zn, was InGa3) 2.65 -3.22 -2.68 2.64 -2.78 0.99", "O 147 (InGa2) 2.69 4.29 5.49 5.14 5.69 0.41", "O 151 (InGa2) 2.72 4.53 -3.17 -3.00 -3.31 0.89", "O 112 (InGa2) 2.82 3.85 4.50 4.16 4.61 0.78", "O 162 (Ga2Zn, was InGa2Zn) 2.82 -1.49 4.07 3.77 4.27 0.25", "Ga 37 (4 O) 2.89 -19.4 15.9 16.0 16.7 0.44", "O 90 (InGaZn2) 3.05 1.69 -2.51 -2.50 -2.63 0.74", "In 2 (6 O) 3.33 -114 87 88 91 0.86", "O 126 (Ga3) 3.34 6.30 6.42 6.05 6.61 0.12", "Ga 56 (4 O) 3.35 27.7 30.5 30.4 31.4 0.35", "Zn 62 (4 O) 3.39 12.9 10.0 10.1 10.2 0.19", "O 154 (InGa2) 3.49 3.20 2.76 2.66 2.80 0.63", "Ga 32 (5 O) 3.50 -36.7 -30.5 -30.7 -31.6 0.45", "Ga 36 (4 O) 3.59 17.4 17.2 17.2 17.6 0.46", "O 99 (InGaZn) 3.61 5.95 5.98 5.54 6.19 0.53", "Ga 31 (5 O) 3.71 -11.5 -10.5 -10.7 -10.9 0.58", "Ga 26 (5 O) 3.79 -7.0 -9.1 -9.3 -9.5 0.44"]}, "run_times": ["r²SCAN ground state, with core levels and field gradients, in VASP, 2 runs (174 to 175 atoms): 623 to 934 s each on 16 vCPUs (AMD EPYC, Intel Xeon).", "LAK ground state, with core levels and field gradients, in VASP (175 atoms): 705 s on 16 vCPUs (Intel Xeon).", "HSE06 ground state, with core levels and field gradients, in VASP (175 atoms): 4,427 s on 16 vCPUs (AMD EPYC)."]}